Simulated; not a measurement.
{"formula": "PuRhPdAu", "space_group": "Pmmm", "property": "Mössbauer parameters", "of": {"nucleus": "197Au"}, "method": {"name": "r²SCAN", "program": "dft", "known_error": "Those of linear gold(I) were 11 to 38% too small, and those of square-planar gold(III) up to 1.9 mm/s off, most of all where the measured one is near zero. These runs use the DFT code's usual PAW data, as the ground state did."}, "notes": ["The hyperfine field rests on the calculated magnetic order, leaves out its orbital and dipolar parts, which can be as large, and isn't given as a value. It has hardly been tested at this nucleus, and may be several times off.", "Spin–orbit coupling is left out, which can move the gradients at and beside Pu and Au. In our tests it moved some heavy elements' by next to nothing, and Bi's in Bi₂Se₃ by over half.", "The gradients are those of the magnetic state, whose order, uneven filling of the orbitals or slight distortion can give a site a gradient or an asymmetry that the structure's symmetry forbids.", "The line was fitted to shifts from −1.47 to +2.45 mm/s, so one outside that range may be further off.", "The remaining notes are on the crystal's structure and ground state.", "A partly filled 5f shell has several states in r²SCAN, and a calculation can end in one that is up to 0.1 eV per atom above the lowest, with another gap and another ranking of the magnetic orders. In our tests, r²SCAN's volumes for metals with moments on plutonium ran from 6% too small to 10% too large.", "The ground state's moments on plutonium are the spins alone, without the orbital moments that spin–orbit coupling brings. The real moments on plutonium, and their order, may be quite different, and in many such metals they vanish.", "DFT can miss strong correlation in the 5f bands of plutonium, so the real states at the Fermi level may be quite different.", "r²SCAN can give a metal moments that are too large, or that the real one lacks, and can choose the wrong order."], "values": {"sites": {"Au": {"isomer_shift_mm_per_s": null, "quadrupole_splitting_mm_per_s": -1.63, "Vzz_1e21_V_per_m2": -15.4, "asymmetry": 0.0, "Vzz_axis": "along a", "contact_hyperfine_field_T": null}}}, "structure": {"cell": {"a": 3.87, "b": 4.152, "c": 4.443}, "sites": [["Pu", "1a", 0, 0, 0], ["Rh", "1f", 0.5, 0.5, 0], ["Pd", "1d", 0.5, 0, 0.5], ["Au", "1g", 0, 0.5, 0.5]], "relaxed_in": "r²SCAN", "starting_structure": "a calculated one from the Alexandria database"}, "ground_state": {"method": "r²SCAN", "program": "dft", "energy_above_hull_meV_per_atom": 0, "magnetic_order": "antiferromagnetic"}, "notes_on_the_results": {"notes": ["The parameters are for atoms at rest. Velocities are for the γ ray of 77.3 keV. The splitting has the sign of eQVzz, for the ground level's tabulated quadrupole moment Q of +547 mb (Stone, IAEA, INDC(NDS)-0833, 2021).", "At Au the isomer shift comes out as +3.05 mm/s.", "At Au the calculation gives a contact hyperfine field of zero.", "By Löwdin's projections in the DFT code, Au's d orbitals hold 9.58 electrons, and dxy + dx²−y² − (dxz + dyz)/2 − dz² is −0.05, with z along the axis of Vzz. These counts move charge from anions to cations, so they compare only between sites with like neighbours, and to about 0.03 electron. A positive imbalance makes Vzz more positive, but uneven p orbitals, which aren't counted, often outweigh it.", "The isomer shift is against a source in Pt, from the density at the nucleus by a straight line that is fitted to the measured shifts of 12 sites. It misses those by nearly a fifth of their range, so the shift isn't given as a value.", "The remaining notes are on the crystal's structure and ground state.", "Spin–orbit coupling takes the ground state's density of states at the Fermi level from 0.45 to 0.34 per eV per atom."]}, "run_times": {"this_property": ["r²SCAN single point with electric field gradients (8 atoms, 2,730 k-points, spin-polarised): 2.9 min on 16 vCPUs (Intel Xeon).", "r²SCAN single point with electric field gradients on a coarser k-mesh as a check (8 atoms, 1,320 k-points, spin-polarised): 3.6 min on 16 vCPUs (Intel Xeon).", "r²SCAN single point (8 atoms, 576 k-points, spin-polarised): 27 s on 16 vCPUs (AMD EPYC).", "Together these used 1.9 vCPU-hours."]}}